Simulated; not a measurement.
{"property": "hyperfine couplings of a paramagnetic defect, as ESR and ENDOR would see them", "host": "wurtzite GaN", "formula": "GaN", "defect": "F on a site of N next to Mn on a site of Ga", "symbol": "F_N–Mn_Ga", "charge": 1, "spin_S": "5/2", "method": "Every coupling is calculated by DFT, and not measured, in the plane-wave PAW program VASP 6.6.1 (a patched build), with the tensors as in Szász, Hornos, Marsman and Gali (Phys. Rev. B 88, 075202). Each is under its method's name: the screened hybrid HSE06; DD-PBE0, an unscreened hybrid with a share of 1/ε∞ = 0.184 of exact exchange (with ε∞ from r²SCAN in our DFT code); the meta-GGA r²SCAN; or the GGA PBEsol. With less exact exchange a trapped carrier tends to spread further. The cell has 156 sites, on r²SCAN's lattice from our DFT code, with the Γ point alone, a cutoff of 405 eV and the PAW files F, Ga_d_GW, Mn_pv and N. The starting structure and the spin came from an earlier search over sites, shapes and spins, in r²SCAN and HSE06 in our DFT code. HSE06 relaxed it at that spin, aiming at forces under 0.05 eV/Å. Each method was then made self-consistent at that one structure and spin, from HSE06's orbitals. To show the one k-point's error, which is probably smaller in the hybrids, PBEsol was also run on a 2×2×2 Monkhorst–Pack mesh. The contact term includes VASP's perturbative term for the core's polarisation at F, Mn and N, which VASP finds with a GGA's potential in every method. It leaves out the frozen core's polarisation at Ga. No zero-field splitting is given, since this method can't give one for spins on heavier atoms or on separate anions. The calculation is scalar-relativistic, with no spin–orbit coupling, and so has no g shift and no orbital term. It has no vibrations either. Nuclear spins, moments and abundances are from EasySpin's table, after Stone (IAEA INDC(NDS)-0658 and 0650).", "lab_check": "For transition-metal guests' own nuclei, the method missed its check against 28 measured couplings: HSE06's median error in a coupling's size was 39%, with 8 within 30%. DD-PBE0's was 39%, r²SCAN's 51% and PBEsol's 48%. Even the 16 d³ and d⁵ ions of V to Fe, which have little orbital moment, were all too small in size in HSE06, by 30 to 57%. The 5 d⁷ and d⁸ ions of Co, Ni and Cu, whose orbital term is left out, were all too large, by 15 to 216%. For nuclei other than transition-metal guests' own, the method passed its check against 73 measured couplings of 45 centres: HSE06's median error in a coupling's size was 7%, with 65 within 30%. DD-PBE0's was 7%, r²SCAN's 10% and PBEsol's 19%. HSE06's median error in 16 measured quadrupole couplings' sizes was 8%, and 58 of 71 centres had the point group of their source's model. Signs weren't checked, and many of the measured values were read from abstracts or from others' tables. Another 8 measured centres have no finished calculation.", "known_error": "In tests in HSE06 on a few centres, the largest coupling of the atom with the most spin changed by up to 7% in a cell twice as large (5 centres, in SiC, AlN, Si₃N₄ and HfO₂), by up to 3% with a higher cutoff and finer grids (9 centres), and by under 1% when relaxed further (10). In the first two of those tests, weaker couplings changed by up to 11% and 6%. All of those were at the Γ point. For five more centres in smaller cells of InGaZnO₄, In₂O₃ and ZnO, three of them at a mean-value point, the higher cutoff and finer grids changed none by over 4%. In narrower gaps the spin reaches further, and the errors are larger: for Se⁺ in Si, in PBEsol, 512 sites on a mesh changed the nearest Si's coupling by about 20%, and a weaker one by over a factor of two. Each PAW file was tested on a few small radicals or free ions, against all-electron X2C in PySCF in the same functional, with the coupling's operator by our own code. Each isotope below has VASP's error in a for the worst test with s-like spin, and for the worst with pure p or d spin, whose a comes from polarisation alone, where there was such a test. Those errors are percentages of the all-electron HSE06 value, and a positive one lies on the side away from zero. With p or d spin, much of r²SCAN's and PBEsol's difference from HSE06 in a is this error in the core's treatment, so b and the atoms' spins compare the functionals more fairly. The field gradients weren't tested in that way. Quadrupole couplings of B, Zn, Ga, Ge and In may be somewhat off. Searching 61 defects again, with three times the random moves, found a lower state at 7 of their 183 stable charges (4%).", "definitions": "Couplings are for H = S·A·I, with the state's whole spin S, and include the sign of the isotope's magnetic moment. The isotropic part a is the contact term. The axial part b is half of the dipolar principal value of largest size, so an axial tensor has a + 2b along its axis and a − b across it. At g = 2, 28.0 MHz splits a line by 1 mT. Vzz is the electric field gradient's principal value of largest size, and η is |Vxx − Vyy|/|Vzz|. In the methods other than HSE06, b and Vzz are from the principal values whose axes lie nearest to HSE06's. An atom's spin is the net spin, in electrons, of all the space that is nearer to it than to any other atom, so a vacancy's is shared among its neighbours. The parts by angular momentum are those within its PAW sphere, which misses much of a diffuse orbital and can take in some of a neighbour's. Places are in Å from the defect's middle. They and the axes are in the Cartesian frame of the primitive cell below. A small v is a vacancy.", "notes": ["Spin lies in the d shell of Mn. Except in high-spin d⁵ and octahedral d³, the missing orbital term can change its couplings by up to a factor of three, or even their sign."], "structure_in_HSE06": {"in_words": "One F lies on a 4-fold site of N, with 3 Ga at 2.14 to 2.22 Å and 1 Mn at 2.29 Å. One Mn lies on a 4-fold site of Ga, with 3 N at 2.02 to 2.03 Å and 1 F at 2.29 Å. Those two atoms are 2.29 Å apart.", "atoms_as_element_x_y_z_spin": ["F 0.00 1.08 -0.36 0.06", "Mn 0.00 -1.08 0.36 4.59", "N 1.69 -1.91 -0.36 0.06", "N -1.70 -1.91 -0.36 0.06", "N 0.00 -0.94 2.39 0.06", "Ga 1.80 1.94 0.41 0.00", "Ga -1.80 1.94 0.41 0.00", "Ga 0.00 0.89 -2.58 0.00"]}, "spin_on_all_atoms_by_element": {"HSE06": {"F": 0.06, "Ga": 0.09, "Mn": 4.59, "N": 0.26}, "DD-PBE0": {"F": 0.06, "Ga": 0.1, "Mn": 4.55, "N": 0.28}, "r²SCAN": {"F": 0.07, "Ga": 0.11, "Mn": 4.51, "N": 0.32}, "PBEsol": {"F": 0.08, "Ga": 0.15, "Mn": 4.38, "N": 0.39}, "PBEsol on the mesh": {"F": 0.07, "Ga": 0.15, "Mn": 4.38, "N": 0.39}}, "isotopes": {"¹⁹F": {"I": "1/2", "γ/2π_MHz/T": 40.078, "natural_abundance_percent": 100.0, "tests_on_radicals": {"with s-like spin": {"all_electron_a_in_HSE06_MHz": 999, "VASP's_error_percent": {"HSE06": -1, "r²SCAN": 7, "PBEsol": 0}}, "with pure p spin": {"all_electron_a_in_HSE06_MHz": 153, "VASP's_error_percent": {"HSE06": 32, "r²SCAN": 205, "PBEsol": 59}}, "VASP's_error_in_b_in_HSE06_percent": 1}}, "⁵⁵Mn": {"I": "5/2", "γ/2π_MHz/T": 10.529, "Q_barn": 0.33, "natural_abundance_percent": 100.0, "tests_on_radicals": {"with pure d spin": {"all_electron_a_in_HSE06_MHz": -291, "VASP's_error_percent": {"HSE06": -9, "r²SCAN": 13, "PBEsol": 0}}}}, "⁶⁹Ga": {"I": "3/2", "γ/2π_MHz/T": 10.248, "Q_barn": 0.171, "natural_abundance_percent": 60.108, "tests_on_radicals": {"with s-like spin": {"all_electron_a_in_HSE06_MHz": 1783, "VASP's_error_percent": {"HSE06": -1, "r²SCAN": -3, "PBEsol": 0}}, "with pure p spin": {"all_electron_a_in_HSE06_MHz": -310, "VASP's_error_percent": {"HSE06": 22, "r²SCAN": 31, "PBEsol": 5}}, "VASP's_error_in_b_in_HSE06_percent": -2}}, "¹⁴N": {"I": "1", "γ/2π_MHz/T": 3.078, "Q_barn": 0.02044, "natural_abundance_percent": 99.632, "tests_on_radicals": {"with s-like spin": {"all_electron_a_in_HSE06_MHz": 127, "VASP's_error_percent": {"HSE06": 2, "r²SCAN": 13, "PBEsol": 5}}, "with pure p spin": {"all_electron_a_in_HSE06_MHz": 26.2, "VASP's_error_percent": {"HSE06": 6, "r²SCAN": 67, "PBEsol": 22}}, "VASP's_error_in_b_in_HSE06_percent": 3}}}, "about_the_shells": "No symmetry was imposed on the runs. The approximate point group has those of the crystal's operations that keep the nearby atoms within 0.07 Å (0.2 Å in a flexible network, if its bonds match), and the main spins and their couplings within 15%, in HSE06 or on a mesh if one was run. Spins and tensors are averaged over it, since the supercell and its k-point often have less symmetry than the defect. Where they split like nuclei by more than that, the group found is too low. A shell is the nuclei of one element that lie about as far from the defect's middle and whose principal values match within about 5% of the largest, by symmetry or by chance. Its values are their mean, and its place, neighbours and axis are those of one of them. Only the defect's own atoms, those with the most spin and the most strongly coupled are given, and none that lies nearly as close to the defect's image in the next cell. The values are for one frozen structure, whose spin can be gathered on fewer atoms than ESR finds. A real centre that hops or tunnels between like distortions shows their average, and one on another of the host's sites may differ.", "approximate_point_group": "Cs", "shells": [{"nucleus": "¹⁹F", "count": 1, "role": "the defect's own", "place_Å": "0.00 1.08 -0.36", "from_the_nearest_atom_with_the_most_spin_Å": 2.29, "neighbours": "3 Ga at 2.14 to 2.22 Å and 1 Mn at 2.29 Å", "spin_on_each_atom": {"HSE06": 0.06, "DD-PBE0": 0.063, "r²SCAN": 0.066, "PBEsol": 0.075, "PBEsol on the mesh": 0.075}, "spin_in_its_sphere_in_HSE06": {"s": 0.003, "p": 0.02}, "isotropic_a_MHz": {"HSE06": 55.9, "DD-PBE0": 58.3, "r²SCAN": 69.6, "PBEsol": 68.3, "PBEsol on the mesh": 66.1}, "core's_part_of_a_in_HSE06_MHz": -5.92, "axial_b_MHz": {"HSE06": 8.58, "DD-PBE0": 8.63, "r²SCAN": 9.19, "PBEsol": 8.38, "PBEsol on the mesh": 8.49}, "principal_values_in_HSE06_MHz": [73.0, 47.7, 46.8], "axis_of_b_in_HSE06": "0.00 0.95 -0.33"}, {"nucleus": "⁵⁵Mn", "count": 1, "role": "the defect's own and the one with the most spin in HSE06", "place_Å": "0.00 -1.08 0.36", "neighbours": "3 N at 2.02 to 2.03 Å and 1 F at 2.29 Å", "spin_on_each_atom": {"HSE06": 4.591, "DD-PBE0": 4.552, "r²SCAN": 4.508, "PBEsol": 4.384, "PBEsol on the mesh": 4.385}, "spin_in_its_sphere_in_HSE06": {"s": 0.041, "p": 0.064, "d": 4.318}, "isotropic_a_MHz": {"HSE06": -61.0, "DD-PBE0": -54.3, "r²SCAN": -20.8, "PBEsol": -28.8, "PBEsol on the mesh": -30.2}, "core's_part_of_a_in_HSE06_MHz": -225, "axial_b_MHz": {"HSE06": -4.83, "DD-PBE0": -4.61, "r²SCAN": -4.7, "PBEsol": -3.62, "PBEsol on the mesh": -3.48}, "principal_values_in_HSE06_MHz": [-70.7, -56.2, -56.2], "axis_of_b_in_HSE06": "0.00 0.95 -0.33", "quadrupole_coupling_eQVzz/h_MHz": {"HSE06": 110, "DD-PBE0": 109, "r²SCAN": 110, "PBEsol": 104, "PBEsol on the mesh": 103}, "η_in_HSE06": 0.05}, {"nucleus": "⁶⁹Ga", "count": 2, "place_Å": "-3.20 -0.97 0.33", "from_the_nearest_atom_with_the_most_spin_Å": 3.2, "neighbours": "4 N at 1.90 to 1.97 Å", "spin_on_each_atom": {"HSE06": 0.011, "DD-PBE0": 0.012, "r²SCAN": 0.012, "PBEsol": 0.016, "PBEsol on the mesh": 0.016}, "spin_in_its_sphere_in_HSE06": {"s": 0.003, "p": 0.004, "d": 0.003}, "isotropic_a_MHz": {"HSE06": 10.9, "DD-PBE0": 11.7, "r²SCAN": 13.3, "PBEsol": 15.1, "PBEsol on the mesh": 15.4}, "axial_b_MHz": {"HSE06": 0.73, "DD-PBE0": 0.74, "r²SCAN": 0.74, "PBEsol": 0.82, "PBEsol on the mesh": 0.8}, "principal_values_in_HSE06_MHz": [12.3, 10.5, 9.77], "axis_of_b_in_HSE06": "0.91 -0.35 -0.23", "quadrupole_coupling_eQVzz/h_MHz": {"HSE06": 11.7, "DD-PBE0": 11.5, "r²SCAN": 11.3, "PBEsol": 10.9, "PBEsol on the mesh": 10.9}, "η_in_HSE06": 0.93}, {"nucleus": "⁶⁹Ga", "count": 2, "place_Å": "-1.63 -1.89 -2.27", "from_the_nearest_atom_with_the_most_spin_Å": 3.2, "neighbours": "4 N at 1.91 to 1.97 Å", "spin_on_each_atom": {"HSE06": 0.008, "DD-PBE0": 0.009, "r²SCAN": 0.009, "PBEsol": 0.012, "PBEsol on the mesh": 0.012}, "spin_in_its_sphere_in_HSE06": {"s": 0.003, "p": 0.003, "d": 0.002}, "isotropic_a_MHz": {"HSE06": 10.5, "DD-PBE0": 11.3, "r²SCAN": 12.8, "PBEsol": 14.3, "PBEsol on the mesh": 14.0}, "axial_b_MHz": {"HSE06": 0.76, "DD-PBE0": 0.77, "r²SCAN": 0.77, "PBEsol": 0.85, "PBEsol on the mesh": 0.84}, "principal_values_in_HSE06_MHz": [12.0, 10.1, 9.42], "axis_of_b_in_HSE06": "0.15 0.08 0.99", "quadrupole_coupling_eQVzz/h_MHz": {"HSE06": 9.25, "DD-PBE0": 9.09, "r²SCAN": 8.69, "PBEsol": 8.35, "PBEsol on the mesh": 8.34}, "η_in_HSE06": 0.77}, {"nucleus": "⁶⁹Ga", "count": 1, "place_Å": "0.00 0.88 2.94", "from_the_nearest_atom_with_the_most_spin_Å": 3.24, "neighbours": "4 N at 1.90 to 1.96 Å", "spin_on_each_atom": {"HSE06": 0.01, "DD-PBE0": 0.01, "r²SCAN": 0.011, "PBEsol": 0.014, "PBEsol on the mesh": 0.014}, "spin_in_its_sphere_in_HSE06": {"s": 0.002, "p": 0.004, "d": 0.002}, "isotropic_a_MHz": {"HSE06": 9.31, "DD-PBE0": 10.0, "r²SCAN": 11.7, "PBEsol": 12.6, "PBEsol on the mesh": 12.7}, "axial_b_MHz": {"HSE06": 0.75, "DD-PBE0": 0.78, "r²SCAN": 0.8, "PBEsol": 0.89, "PBEsol on the mesh": 0.88}, "principal_values_in_HSE06_MHz": [10.8, 8.85, 8.27], "axis_of_b_in_HSE06": "0.00 0.88 0.48", "quadrupole_coupling_eQVzz/h_MHz": {"HSE06": -12.6, "DD-PBE0": -12.4, "r²SCAN": -11.9, "PBEsol": -11.3, "PBEsol on the mesh": -11.3}, "η_in_HSE06": 0.89}, {"nucleus": "⁶⁹Ga", "count": 2, "place_Å": "1.59 -1.86 2.94", "from_the_nearest_atom_with_the_most_spin_Å": 3.12, "neighbours": "4 N at 1.92 to 1.96 Å", "spin_on_each_atom": {"HSE06": 0.008, "DD-PBE0": 0.008, "r²SCAN": 0.009, "PBEsol": 0.011, "PBEsol on the mesh": 0.011}, "spin_in_its_sphere_in_HSE06": {"s": 0.002, "p": 0.003, "d": 0.002}, "isotropic_a_MHz": {"HSE06": 7.63, "DD-PBE0": 8.17, "r²SCAN": 9.24, "PBEsol": 10.2, "PBEsol on the mesh": 10.7}, "axial_b_MHz": {"HSE06": 0.66, "DD-PBE0": 0.67, "r²SCAN": 0.66, "PBEsol": 0.72, "PBEsol on the mesh": 0.72}, "principal_values_in_HSE06_MHz": [8.94, 7.35, 6.58], "axis_of_b_in_HSE06": "0.72 -0.42 0.54", "quadrupole_coupling_eQVzz/h_MHz": {"HSE06": -6.85, "DD-PBE0": -6.71, "r²SCAN": -6.5, "PBEsol": -6.11, "PBEsol on the mesh": -6.13}, "η_in_HSE06": 0.1}, {"nucleus": "⁶⁹Ga", "count": 2, "place_Å": "1.61 -3.71 0.32", "from_the_nearest_atom_with_the_most_spin_Å": 3.08, "neighbours": "4 N at 1.92 to 1.96 Å", "spin_on_each_atom": {"HSE06": 0.008, "DD-PBE0": 0.009, "r²SCAN": 0.009, "PBEsol": 0.013, "PBEsol on the mesh": 0.013}, "spin_in_its_sphere_in_HSE06": {"s": 0.002, "p": 0.002, "d": 0.002}, "isotropic_a_MHz": {"HSE06": 6.17, "DD-PBE0": 6.59, "r²SCAN": 7.45, "PBEsol": 8.14, "PBEsol on the mesh": 9.02}, "axial_b_MHz": {"HSE06": 0.67, "DD-PBE0": 0.68, "r²SCAN": 0.67, "PBEsol": 0.74, "PBEsol on the mesh": 0.74}, "principal_values_in_HSE06_MHz": [7.51, 5.8, 5.2], "axis_of_b_in_HSE06": "-0.34 0.93 -0.13", "quadrupole_coupling_eQVzz/h_MHz": {"HSE06": -5.82, "DD-PBE0": -5.67, "r²SCAN": -5.43, "PBEsol": -5.07, "PBEsol on the mesh": -5.11}, "η_in_HSE06": 0.96}, {"nucleus": "¹⁴N", "count": 1, "place_Å": "0.00 -0.94 2.39", "from_the_nearest_atom_with_the_most_spin_Å": 2.03, "neighbours": "3 Ga at 1.90 to 1.92 Å and 1 Mn at 2.03 Å", "spin_on_each_atom": {"HSE06": 0.062, "DD-PBE0": 0.069, "r²SCAN": 0.076, "PBEsol": 0.093, "PBEsol on the mesh": 0.092}, "spin_in_its_sphere_in_HSE06": {"s": 0.001, "p": 0.013}, "isotropic_a_MHz": {"HSE06": 0.69, "DD-PBE0": 0.77, "r²SCAN": 1.74, "PBEsol": 0.78, "PBEsol on the mesh": 0.83}, "core's_part_of_a_in_HSE06_MHz": -0.25, "axial_b_MHz": {"HSE06": 0.29, "DD-PBE0": 0.31, "r²SCAN": 0.33, "PBEsol": 0.36, "PBEsol on the mesh": 0.36}, "principal_values_in_HSE06_MHz": [1.28, 0.52, 0.28], "axis_of_b_in_HSE06": "0.00 0.25 0.97", "quadrupole_coupling_eQVzz/h_MHz": {"HSE06": -1.35, "DD-PBE0": -1.33, "r²SCAN": -1.32, "PBEsol": -1.2, "PBEsol on the mesh": -1.21}, "η_in_HSE06": 0.1}], "agreement_between_methods": {"about": "Each is against HSE06. The overlap is 1 − Σ|s − s′|/Σ(|s| + |s′|) over all atoms, and is 1 where their spins are the same. The counts and the mean are over the shells above that have a principal value of 5 MHz or more in HSE06, and the mean is of the changes' sizes, in the principal value whose axis lies nearest to that of HSE06's largest.", "DD-PBE0": {"overlap_of_the_atoms'_spins": 0.99, "shells_with_the_same_sign_of_a": "7 of 7", "same_strongest_shell": true, "mean_change_in_the_largest_principal_value_percent": 7}, "r²SCAN": {"overlap_of_the_atoms'_spins": 0.98, "shells_with_the_same_sign_of_a": "7 of 7", "same_strongest_shell": true, "mean_change_in_the_largest_principal_value_percent": 25}, "PBEsol": {"overlap_of_the_atoms'_spins": 0.96, "shells_with_the_same_sign_of_a": "7 of 7", "same_strongest_shell": true, "mean_change_in_the_largest_principal_value_percent": 32}}, "host_crystal": {"space_group": "P6_3mc", "primitive_cell_Å": ["3.1839 0.0000 0.0000", "-1.5920 2.7574 0.0000", "0.0000 0.0000 5.1846"], "supercell_matrix": [[3, -1, 1], [-2, -3, 2], [1, -2, -2]], "nearest_image_Å": 12.6}, "run_times": ["a rough start in PBEsol or PBEsol+U, an HSE06 relaxation, and the couplings in HSE06 and then in the three other methods, and in PBEsol on a mesh, in VASP (156 atoms): 6,445 s on 32 vCPUs (Intel Xeon)."]}